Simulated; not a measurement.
{"material": "amorphous SiO₂/largely crystalline HfO₂ with an oxide layer of V", "family": "dipole layers between amorphous silica and largely crystalline hafnia", "design": {"dopant": "V", "codopant": null, "share": 50}, "added_cations_1e14_per_cm2": {"V": 7.26}, "method": "Learned potentials made this structure. NEP89 quenched the two films, and PET-MAD relaxed them, and then, with every mass set to 25 u, melted the middle of the stack at 5000 K, held it at 3200 K for 4.5 ps, cooled it to 1400 K in 9 ps and then to 100 K, and relaxed it. r²SCAN at 500 eV (PAW, Γ point, dipole correction) then relaxed it for up to 12 steps, towards 0.12 eV/Å. Atoms tagged 0 stayed where the potentials put them, and those tagged 2 moved as one body. The undoped stacks' and crystalline oxides' values were calculated beforehand in the DFT code, with the same PAW files. A threshold shift is the vacuum step of a blank, which is the same stack with a layer of HfO₂, less this stack's.", "check_against_measurements": "This method missed its check: for six elements, differences between mean shifts were 0.32 V off, where 0.25 was allowed and predicting no change gives 0.44. That supports a large change's direction, and not its size. The other quantities are unchecked. No measured shift was compared for V.", "limits": "There is no silicon channel, gate metal or fixed charge, and the layer was put at the interface by hand. The potentials have no explicit long-range electrostatics. PET-MAD's energies favour large dipoles more than r²SCAN's do, so it probably exaggerates differences between layers. The slab's free faces can set its gap. The melt's height is fixed by an assumed volume for each oxide, which the added thickness mostly repeats.", "note": "This is one small glass. Its step scatters from glass to glass by 0.6 to 1.2 V, depending on the layer, so only the mean of many is a prediction. A state's shares are as the DFT code divides it among the atoms, and another division would give other shares.", "zero_of_the_shifts": "The blank only adds HfO₂ to HfO₂, which should shift nothing, yet its vacuum step lies 0.26 ± 0.05 V from that of the stack with no layer, for an unknown cause. So the zero of these shifts is unsure by about that much, and those from the blank were mostly more negative than the measured ones.", "threshold_shift_of_all_cells_V": {"mean": -0.254, "standard_error": 0.067, "cells": 125, "mean_from_the_stack_with_no_layer": 0.003}, "r2SCAN": {"vacuum_step_hafnia_less_silica_eV": -0.956, "slab_gap_eV": 1.591, "highest_filled_state_shares": {"O": 0.93, "Si": 0.0, "Hf": 0.06, "V": 0.01}, "lowest_empty_state_shares": {"O": 0.21, "Si": 0.0, "Hf": 0.03, "V": 0.75}, "threshold_shift_V": -0.968, "largest_force_left_eV_per_angstrom": 0.111, "dopants": {"V": {"effective_coordination_number": 3.95, "oxygen_bond_angstrom": 1.723, "share_of_its_oxygens_on_Si": 0.19, "share_of_its_oxygens_on_Hf": 0.68}}, "Si_O_Si_bridges": 44, "oxygens_on_one_Si": 8, "O_O_bonds": 0}, "structure_from_the_learned_potentials": {"cell_angstrom": [10.5, 10.5, 30.0], "elements": "O O O O O Si O Si O O O O Si O Si O Si O Si O O O O Si O Si Si Si O Si O O O Si O Si Si O Si Si O O Si O O Si O Si O O O O O O O Si Si O O O O Si O O O O O O Si O O Si O O O O Hf O Hf Hf Hf Hf O O O O O O O Hf O O O O O O Hf O Hf Hf O O O O O O Hf O O O O Hf O Hf O O O Hf O Hf O O O O Hf O O O O O Hf Hf Hf O O Hf Hf O O Hf O Hf Hf Hf O V O V O O V O O O O O O V O V O O O O O O V O O V V O", "tags": "1110100010101001100111111110100100011111110100100011001110100000010000101121112222212122212111212212111121221121212122222211221222121111121121121111111111111111111111111111", "positions_angstrom": [[4.093, 1.785, 10.422], [2.308, 7.574, 9.752], [5.824, 5.802, 11.428], [7.817, 4.798, 8.025], [8.297, 5.96, 12.128], [1.522, 1.25, 6.274], [5.402, 3.393, 7.768], [4.64, 0.647, 6.405], [4.821, 9.47, 13.122], [2.52, 8.545, 5.454], [4.131, 4.593, 9.806], [1.077, 5.396, 6.755], [4.488, 0.475, 9.538], [9.558, 6.74, 7.986], [8.636, 4.002, 6.869], [9.66, 0.874, 9.461], [2.917, 7.44, 11.244], [3.071, 0.876, 6.16], [10.462, 2.067, 8.627], [2.819, 4.94, 17.134], [2.02, 8.34, 12.251], [7.596, 6.796, 9.753], [4.379, 8.06, 11.052], [9.728, 5.469, 11.54], [0.101, 1.464, 11.871], [0.398, 8.202, 12.275], [5.46, 9.069, 11.647], [1.106, 8.886, 6.171], [8.269, 10.274, 14.255], [4.436, 5.568, 5.773], [0.708, 10.421, 5.711], [0.625, 2.967, 9.801], [4.964, 9.688, 5.772], [10.241, 6.297, 6.567], [1.336, 2.779, 5.668], [1.391, 9.604, 16.001], [4.446, 5.023, 11.331], [8.159, 0.61, 11.602], [3.678, 2.401, 11.87], [9.671, 0.41, 11.039], [3.165, 5.928, 11.774], [9.51, 5.024, 10.006], [2.011, 4.146, 6.301], [10.197, 9.412, 11.434], [1.316, 8.785, 7.798], [4.153, 4.334, 8.253], [2.206, 3.026, 11.841], [5.995, 3.208, 6.244], [0.04, 7.7, 5.789], [4.352, 5.691, 7.394], [0.176, 6.769, 11.546], [10.401, 7.992, 13.809], [7.597, 3.036, 6.138], [9.241, 5.176, 5.899], [3.09, 10.134, 9.454], [0.681, 2.908, 11.41], [7.121, 6.72, 11.307], [9.753, 3.099, 7.61], [6.845, 8.246, 11.806], [5.626, 4.54, 5.379], [3.855, 8.33, 7.693], [4.02, 8.399, 6.063], [4.667, 7.1, 5.327], [5.421, 1.825, 5.64], [1.115, 1.322, 7.819], [5.571, 10.227, 10.51], [2.792, 3.655, 7.654], [5.012, 0.698, 7.989], [2.661, 8.774, 8.715], [3.067, 4.83, 5.259], [4.622, 3.669, 12.2], [8.626, 5.834, 8.955], [3.943, 0.427, 18.845], [7.214, 3.819, 19.292], [2.306, 2.094, 24.74], [7.528, 0.97, 16.681], [4.148, 9.904, 20.637], [9.487, 5.602, 21.079], [7.556, 8.491, 24.313], [2.304, 5.905, 23.218], [0.555, 8.492, 24.316], [0.556, 3.241, 24.315], [7.556, 7.018, 22.925], [9.603, 2.688, 18.088], [0.555, 9.743, 22.731], [2.527, 8.454, 20.74], [0.556, 1.77, 22.925], [5.807, 7.346, 24.739], [0.556, 4.493, 22.732], [0.86, 3.772, 17.34], [9.303, 9.785, 24.686], [3.511, 7.49, 18.52], [1.498, 3.025, 19.364], [1.263, 7.956, 16.067], [9.304, 2.094, 24.739], [5.218, 8.272, 20.761], [4.056, 8.491, 24.316], [7.554, 1.768, 22.925], [1.777, 6.825, 17.728], [5.805, 5.905, 23.217], [6.0, 9.6, 18.833], [2.281, 5.714, 21.075], [5.806, 5.855, 21.122], [10.417, 3.257, 15.509], [2.305, 7.344, 24.741], [0.461, 7.991, 18.944], [5.804, 0.656, 23.214], [9.305, 7.344, 24.74], [5.823, 0.489, 21.13], [6.517, 8.724, 16.347], [4.053, 4.491, 22.734], [2.147, 1.227, 18.584], [7.555, 9.742, 22.729], [8.391, 9.808, 16.224], [4.053, 9.741, 22.732], [4.396, 5.0, 19.236], [2.303, 9.786, 24.689], [2.305, 0.656, 23.216], [0.556, 7.019, 22.926], [9.305, 0.656, 23.214], [5.805, 2.095, 24.74], [5.805, 4.537, 24.691], [5.575, 5.84, 16.874], [9.691, 2.95, 20.725], [7.555, 3.24, 24.316], [4.056, 1.769, 22.926], [9.329, 0.373, 21.04], [4.055, 7.017, 22.929], [7.553, 4.492, 22.732], [2.302, 4.536, 24.692], [7.562, 5.177, 20.54], [9.306, 5.905, 23.216], [7.351, 10.001, 20.298], [2.376, 9.942, 17.257], [8.526, 9.201, 18.325], [4.619, 9.518, 17.383], [4.002, 6.74, 20.432], [9.305, 4.534, 24.688], [2.237, 0.454, 20.979], [7.363, 2.681, 17.67], [5.806, 9.786, 24.688], [0.706, 4.527, 20.595], [0.802, 9.476, 20.668], [4.055, 3.24, 24.316], [0.707, 5.385, 18.749], [9.55, 1.682, 19.661], [5.316, 3.174, 17.395], [4.518, 4.675, 17.622], [2.268, 9.997, 14.631], [10.403, 10.179, 16.114], [7.771, 1.076, 13.273], [0.548, 5.701, 16.289], [8.43, 2.709, 13.691], [5.975, 6.836, 14.279], [4.605, 0.253, 15.669], [9.395, 5.521, 14.4], [10.4, 4.132, 12.163], [9.167, 7.84, 19.123], [3.61, 1.37, 13.138], [9.02, 3.852, 14.858], [0.378, 0.401, 19.143], [4.107, 8.01, 15.965], [9.042, 7.616, 16.116], [9.023, 8.441, 20.688], [8.087, 6.537, 19.018], [7.852, 1.27, 19.308], [10.21, 6.886, 15.234], [2.001, 2.234, 16.943], [7.926, 3.921, 16.142], [5.65, 7.276, 15.772], [3.882, 0.013, 14.172], [6.195, 1.217, 13.371]]}, "structure_after_r2SCAN": {"cell_angstrom": [10.5, 10.5, 30.0], "elements": "O O O O O Si O Si O O O O Si O Si O Si O Si O O O O Si O Si Si Si O Si O O O Si O Si Si O Si Si O O Si O O Si O Si O O O O O O O Si Si O O O O Si O O O O O O Si O O Si O O O O Hf O Hf Hf Hf Hf O O O O O O O Hf O O O O O O Hf O Hf Hf O O O O O O Hf O O O O Hf O Hf O O O Hf O Hf O O O O Hf O O O O O Hf Hf Hf O O Hf Hf O O Hf O Hf Hf Hf O V O V O O V O O O O O O V O V O O O O O O V O O V V O", "tags": "1110100010101001100111111110100100011111110100100011001110100000010000101121112222212122212111212212111121221121212122222211221222121111121121121111111111111111111111111111", "positions_angstrom": [[4.088, 1.841, 10.361], [2.358, 7.584, 9.77], [5.873, 5.875, 11.471], [7.817, 4.798, 8.025], [8.356, 6.011, 12.146], [1.522, 1.25, 6.274], [5.402, 3.393, 7.768], [4.64, 0.647, 6.405], [5.042, 9.573, 13.095], [2.52, 8.545, 5.454], [4.162, 4.666, 9.797], [1.077, 5.396, 6.755], [4.484, 0.504, 9.524], [9.558, 6.74, 7.986], [8.636, 4.002, 6.869], [9.656, 0.903, 9.48], [3.0, 7.512, 11.251], [3.071, 0.876, 6.16], [10.462, 2.067, 8.627], [3.342, 5.252, 17.102], [2.106, 8.446, 12.223], [7.598, 6.786, 9.746], [4.457, 8.136, 11.053], [9.791, 5.546, 11.548], [0.161, 1.523, 11.868], [0.488, 8.303, 12.278], [5.568, 9.142, 11.6], [1.106, 8.886, 6.171], [8.51, 10.415, 14.315], [4.436, 5.568, 5.773], [0.708, 10.421, 5.711], [0.633, 2.992, 9.786], [4.964, 9.688, 5.772], [10.241, 6.297, 6.567], [1.336, 2.779, 5.668], [1.724, 9.845, 16.015], [4.502, 5.095, 11.318], [8.215, 0.713, 11.678], [3.738, 2.471, 11.819], [9.701, 0.475, 11.067], [3.241, 6.008, 11.801], [9.55, 5.088, 10.019], [2.011, 4.146, 6.301], [10.244, 9.477, 11.428], [1.316, 8.785, 7.798], [4.153, 4.334, 8.253], [2.259, 3.078, 11.823], [5.995, 3.208, 6.244], [0.04, 7.7, 5.789], [4.352, 5.691, 7.394], [0.229, 6.852, 11.599], [10.587, 8.182, 13.846], [7.597, 3.036, 6.138], [9.241, 5.176, 5.899], [3.096, 10.14, 9.453], [0.733, 2.963, 11.394], [7.182, 6.771, 11.318], [9.753, 3.099, 7.61], [6.96, 8.334, 11.7], [5.626, 4.54, 5.379], [3.855, 8.33, 7.693], [4.02, 8.399, 6.063], [4.667, 7.1, 5.327], [5.421, 1.825, 5.64], [1.115, 1.322, 7.819], [5.612, 10.308, 10.473], [2.792, 3.655, 7.654], [5.012, 0.698, 7.989], [2.661, 8.774, 8.715], [3.067, 4.83, 5.259], [4.689, 3.728, 12.149], [8.626, 5.834, 8.955], [4.457, 0.722, 18.694], [7.739, 4.029, 19.328], [2.97, 2.439, 24.656], [7.918, 1.16, 16.735], [4.819, 10.279, 20.521], [10.146, 5.926, 20.991], [8.22, 8.837, 24.228], [2.969, 6.25, 23.133], [1.22, 8.838, 24.231], [1.22, 3.586, 24.231], [8.22, 7.364, 22.84], [10.103, 2.964, 18.046], [1.219, 10.088, 22.646], [3.21, 8.792, 20.666], [1.221, 2.115, 22.841], [6.471, 7.692, 24.655], [1.22, 4.838, 22.648], [1.304, 4.05, 17.265], [9.968, 10.131, 24.602], [4.121, 7.932, 18.406], [2.068, 3.356, 19.262], [1.618, 8.198, 16.057], [9.969, 2.439, 24.654], [5.931, 8.638, 20.76], [4.721, 8.836, 24.232], [8.219, 2.114, 22.84], [2.336, 7.106, 17.639], [6.469, 6.25, 23.133], [6.441, 9.909, 18.818], [2.939, 6.056, 20.968], [6.475, 6.192, 21.04], [10.779, 3.495, 15.468], [2.97, 7.69, 24.657], [1.046, 8.305, 18.934], [6.469, 1.001, 23.13], [9.97, 7.69, 24.656], [6.465, 0.842, 21.048], [6.868, 8.905, 16.376], [4.718, 4.836, 22.65], [2.691, 1.554, 18.457], [8.219, 10.087, 22.645], [8.743, 9.991, 16.29], [4.718, 10.086, 22.647], [5.05, 5.479, 19.104], [2.967, 10.132, 24.605], [2.969, 1.001, 23.131], [1.22, 7.365, 22.842], [9.97, 1.002, 23.13], [6.47, 2.441, 24.655], [6.469, 4.882, 24.607], [6.051, 5.999, 16.603], [10.297, 3.264, 20.674], [8.22, 3.586, 24.231], [4.72, 2.114, 22.842], [9.971, 0.641, 20.974], [4.719, 7.363, 22.844], [8.218, 4.837, 22.648], [2.967, 4.881, 24.608], [8.202, 5.417, 20.504], [9.97, 6.251, 23.132], [7.932, 10.21, 20.266], [2.749, 10.202, 17.227], [8.997, 9.436, 18.394], [5.039, 9.665, 17.388], [4.684, 7.124, 20.396], [9.969, 4.88, 24.604], [2.879, 0.79, 20.878], [7.806, 2.878, 17.723], [6.47, 10.132, 24.604], [1.355, 4.864, 20.52], [1.474, 9.811, 20.598], [4.72, 3.586, 24.232], [1.249, 5.714, 18.669], [10.123, 1.974, 19.631], [5.766, 3.404, 17.446], [5.039, 4.952, 17.537], [2.538, 10.183, 14.603], [10.733, 10.404, 16.126], [7.956, 1.222, 13.372], [1.047, 5.919, 16.203], [8.694, 2.824, 13.765], [6.433, 7.19, 14.118], [4.896, 0.418, 15.618], [9.705, 5.727, 14.442], [10.479, 4.207, 12.153], [9.754, 8.069, 19.141], [3.802, 1.458, 13.079], [9.35, 4.033, 14.851], [0.951, 0.73, 19.08], [4.475, 8.197, 15.799], [9.441, 7.77, 16.251], [9.565, 8.653, 20.694], [8.716, 6.743, 18.947], [8.439, 1.507, 19.298], [10.553, 7.078, 15.271], [2.453, 2.544, 16.812], [8.323, 4.108, 16.181], [6.027, 7.515, 15.622], [4.157, 0.15, 14.154], [6.387, 1.377, 13.559]]}, "run_times": ["melt and quench of 2 cells with the learned potential PET-MAD, 64 runs (172 atoms): 2,081 to 5,936 s each on 4 vCPUs (AMD EPYC, Intel Xeon).", "r²SCAN relaxation, 128 runs (172 atoms): 104 to 733 s each on 16 vCPUs (AMD EPYC, Intel Xeon).", "HSE06 single point, 4 runs (172 atoms): 557 to 805 s each on 16 vCPUs (AMD EPYC)."]}